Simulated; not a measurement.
{"formula": "Lu2Mo3O12", "space_group": "Pbcn", "property": "band gap under pressure", "method": {"name": "r²SCAN, from cells of slightly less and more volume with the shape and atoms relaxed, at 0 K", "program": "dft", "known_error": "In our tests of r²SCAN on nine mostly stiff crystals without moments, the gap's dE/d ln V was on average 1.0 eV from the measured one and its dE/dP 7 meV per GPa, though a soft crystal's error per GPa can be many times that."}, "notes": ["The remaining notes are on the crystal's structure and ground state.", "In a wide-gap oxide of Ti, V, Nb, Ta, Mo or W, the gap in r²SCAN is typically 0 to 15% below the measured edge of absorption, by our tests."], "values": {"gap_slope_with_pressure_meV_per_GPa": 47.8, "gap_slope_with_log_volume_eV": -1.39, "least_direct_gap_slope_with_log_volume_eV": -1.02, "hydrostatic_bulk_modulus_GPa": 29.1}, "structure": {"cell": {"a": 13.753, "b": 9.877, "c": 9.982}, "sites": [["Lu", "8d", 0.1183, 0.2492, 0.0338], ["Mo", "4c", 0, 0.974, 0.25], ["Mo", "8d", 0.1439, 0.3939, 0.383], ["O", "8d", 0.0312, 0.3221, 0.4268], ["O", "8d", 0.0602, 0.1286, 0.8682], ["O", "8d", 0.0858, 0.0778, 0.1684], ["O", "8d", 0.1399, 0.4298, 0.9102], ["O", "8d", 0.1668, 0.3616, 0.2122], ["O", "8d", 0.2364, 0.3216, 0.4826]], "relaxed_in": "r²SCAN", "starting_structure": "a calculated one from the Materials Project"}, "ground_state": {"method": "r²SCAN", "program": "dft", "energy_above_hull_meV_per_atom": 0, "band_gap_eV": 4.4, "magnetic_order": "none"}, "notes_on_the_results": {"notes": ["With 2% less and more volume (steps of 0.02 in ln V), and the shape and atoms relaxed, the pressure changes by +0.50 and −0.67 GPa, which is a bulk modulus of 29.1 GPa. Each 1% of volume changes a by 0.62%, b by 0.18% and c by 0.20%.", "The r²SCAN gap changes by +27 meV when squeezed and by −28 meV when stretched, so dE/d ln V is −1.39 eV and dE/dP is 47.8 meV per GPa.", "The least direct gap changes by +20 meV when squeezed and by −21 meV when stretched, so its dE/d ln V is −1.02 eV and its dE/dP is 35.1 meV per GPa."]}, "run_times": {"this_property": ["r²SCAN relaxation in a fixed cell, 8 runs (68 atoms, 36 k-points): from 46 s (2 steps) to 2.0 min (5 steps) on 16 vCPUs (Intel Xeon), summing to 11 min.", "r²SCAN single point with band energies, 3 runs (68 atoms, 8 k-points, bands at 65 k-points): 2.0 to 2.7 min each on 16 vCPUs (Intel Xeon), summing to 6.9 min.", "Together these used 4.7 vCPU-hours."]}}